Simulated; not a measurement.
{"material": "amorphous Sb₃₄In₁₄S₅₂", "family": "infrared chalcogenide glasses", "design": {"base": "S", "second": "In", "second_percent": 14, "third": "Sb", "third_percent": 34, "fourth": null, "fourth_percent": 0}, "nominal_atomic_percent": {"In": 14.0, "S": 52.0, "Sb": 34.0}, "method": "One cell of this glass, which learned potentials quenched from the melt and DFT then relaxed. One cell's values scatter about the glass's. The melts were cooled under a load, which was chosen to bring six trial glasses near their measured densities. So fast a quench leaves more disorder than a real glass has, and the composition may really crystallise or unmix. VASP then calculated the cells in r²SCAN+rVV10 at one k-point, without spin. A cell counts as relaxed if no force is over 0.15 eV/Å. A learned potential proposes how the ions follow a strain or a field, and directions in which it slides are pinned. That can leave one cell's modulus a fifth too high. The moduli are Voigt's averages, an upper bound. Neighbours are counted within 0.4 Å of the sum of their covalent radii but not across four-membered rings, and their means are over the atoms. The mean bond length averages each kind of bond's median. The formation energy is from the elements' crystals and molecules, whose runs had their own cutoff and k-meshes, with no correction. The electrons' responses are plain r²SCAN's. The spectrum is of independent electrons on a finer mesh, with the empty bands raised by HSE06's shift. Tauc's line is fitted where α is 100,000 to 400,000 per cm. The index is at 1550 nm, from that spectrum alone. The index leaves out the defects' absorption, below the Tauc gap or under 0.25 eV in r²SCAN. A nearly gapless cell's index can be a fifth from the others'.", "check_against_measurements": {"summary": "Against measurements on chalcogenide films and glasses, this method's mean error, and its root-mean-square error in a change, were: density 3% low and 4% (32 cases, and 1 with no value); Young's modulus 14% low and 20% (32 cases); index 7% high and 11% (18 cases); dielectric constant κ 4% high and 24% (8 cases, and 2 with no value); Tauc gap 22% low and 29% (27 cases). Over amorphous materials of all sorts, they were 1% high and 2% for 50 bond lengths, and 1% high and 13% for 53 coordination numbers. Between like materials the Tauc gap did no better than predicting no change. There were too few cases to judge dielectric constant κ. No formation energy or thermal conductivity was compared.", "properties": {"density": {"bar": "met", "least_change_taken_as_resolved": "10%"}, "Young's modulus": {"bar": "missed, with an error in a change of 20%, against a bar of 13% and 44% for predicting no change", "least_change_taken_as_resolved": "22%"}, "refractive index": {"bar": "missed, with an error in a change of 11%, against a bar of 3.5% and 22% for predicting no change", "least_change_taken_as_resolved": "13%"}, "mean bond length": {"bar": "missed, with an error in a change of 2.7% among films, against a bar of 2% and 22% for predicting no change", "least_change_taken_as_resolved": "4%"}, "mean coordination number": {"bar": "missed, with an error in a change of 13% (15% among films), against a bar of 10% and 69% for predicting no change", "least_change_taken_as_resolved": "17%"}}, "failed": {"Tauc gap, between like materials": "an error in a change of 29%, against a bar of 9% and 24% for predicting no change"}}, "atoms_in_the_cell": {"In": 14, "S": 52, "Sb": 34}, "density_g_per_cm3": 4.664, "youngs_modulus_gpa": 31.599, "mean_coordination": 3.1, "mean_bond_length_angstrom": 2.61, "formation_energy_ev_per_atom": -0.285, "static_dielectric_constant": 25.903, "refractive_index": 3.426, "tauc_gap_ev": 0.959, "bulk_modulus_gpa": 25.2, "shear_modulus_gpa": 12.238, "electronic_dielectric_constant": 10.7, "hse06_gap_between_levels_at_gamma_ev": 0.786, "failures": [], "structure_from_the_learned_potential": {"cubic_cell_side_angstrom": 13.685, "positions_angstrom": {"In": [[1.466, 1.799, 0.986], [2.936, 9.804, 4.846], [13.377, 2.363, 10.877], [0.839, 3.094, 5.428], [4.949, 4.235, 0.215], [13.67, 6.917, 5.764], [3.874, 1.54, 9.999], [0.649, 12.85, 3.747], [10.723, 10.707, 2.381], [4.075, 11.789, 1.96], [7.35, 9.029, 3.873], [1.191, 9.249, 9.512], [4.603, 2.024, 5.031], [11.89, 3.902, 7.766]], "S": [[11.245, 1.178, 11.976], [13.656, 8.082, 11.268], [11.846, 12.58, 3.91], [9.797, 11.639, 10.403], [5.626, 2.916, 8.471], [5.11, 2.333, 12.083], [4.222, 10.744, 13.227], [4.861, 4.539, 4.797], [13.58, 3.208, 13.293], [4.253, 13.109, 4.365], [10.263, 12.602, 0.667], [2.558, 4.148, 1.325], [8.934, 8.776, 1.861], [9.618, 5.113, 1.739], [12.09, 2.646, 5.443], [8.885, 1.214, 3.017], [10.543, 6.976, 12.576], [2.987, 7.48, 9.205], [0.668, 5.05, 7.469], [2.668, 2.215, 6.798], [0.601, 5.095, 3.956], [9.057, 10.909, 4.362], [5.667, 5.54, 10.499], [12.716, 1.481, 8.55], [3.633, 0.413, 0.738], [6.744, 6.514, 2.71], [7.449, 0.465, 10.373], [12.128, 8.266, 4.123], [1.452, 1.484, 3.491], [12.426, 4.718, 10.228], [2.595, 7.686, 0.802], [9.491, 3.009, 8.283], [6.321, 10.872, 5.996], [6.633, 11.885, 2.118], [1.005, 0.207, 11.532], [8.113, 7.874, 6.102], [10.414, 8.017, 9.246], [12.413, 9.792, 0.798], [13.009, 11.571, 9.235], [2.761, 11.184, 9.905], [8.034, 2.979, 13.373], [9.867, 13.068, 7.133], [2.49, 7.409, 4.959], [4.885, 9.156, 3.114], [13.67, 13.381, 0.955], [8.468, 4.464, 5.437], [0.55, 9.144, 7.06], [1.039, 12.617, 6.234], [12.872, 6.146, 1.114], [1.823, 10.875, 2.775], [2.203, 3.42, 10.158], [11.358, 6.191, 6.695]], "Sb": [[0.053, 8.237, 2.138], [5.765, 8.782, 13.188], [12.445, 12.768, 12.604], [10.393, 6.206, 4.367], [7.572, 0.771, 0.893], [8.259, 6.768, 0.607], [10.232, 4.855, 11.301], [4.159, 6.545, 12.304], [11.403, 9.002, 11.362], [3.983, 11.779, 6.473], [12.798, 11.159, 6.798], [7.832, 6.787, 9.967], [6.927, 4.208, 3.508], [6.003, 12.605, 12.426], [11.267, 0.658, 2.177], [9.971, 9.344, 7.184], [7.057, 12.658, 4.414], [10.344, 0.71, 9.257], [6.386, 6.642, 7.475], [8.966, 2.024, 5.983], [1.146, 5.478, 13.451], [6.431, 1.096, 6.98], [3.779, 6.806, 2.817], [5.337, 12.738, 9.662], [1.378, 13.084, 9.211], [7.03, 2.978, 10.689], [12.109, 4.129, 3.306], [8.368, 10.83, 12.252], [6.621, 9.317, 10.448], [8.331, 11.445, 8.344], [5.195, 1.918, 2.014], [10.482, 3.275, 0.106], [2.988, 4.475, 8.057], [4.669, 8.871, 8.175]]}}, "structure_relaxed_by_dft": {"cubic_cell_side_angstrom": 13.82, "positions_angstrom": {"In": [[1.584, 1.89, 1.039], [3.085, 9.893, 4.795], [13.56, 2.315, 11.032], [0.847, 3.101, 5.498], [5.294, 4.695, 0.05], [0.035, 6.963, 5.885], [4.059, 1.565, 10.176], [0.742, 12.984, 3.869], [10.762, 10.817, 2.432], [4.125, 11.913, 1.97], [7.363, 9.077, 4.146], [1.058, 9.526, 9.535], [4.641, 2.023, 4.854], [12.076, 3.915, 7.854]], "S": [[11.46, 1.158, 12.147], [0.027, 8.195, 11.324], [12.042, 12.743, 3.984], [9.835, 11.765, 10.634], [5.72, 2.929, 8.564], [5.221, 2.404, 12.293], [4.233, 11.012, 13.278], [4.908, 4.612, 4.878], [13.772, 3.232, 13.461], [4.373, 13.194, 4.389], [10.433, 12.773, 0.72], [2.745, 4.244, 1.208], [8.817, 8.926, 1.932], [9.671, 5.158, 1.713], [12.191, 2.703, 5.504], [9.043, 1.182, 3.117], [10.819, 7.048, 12.805], [2.888, 7.65, 9.168], [0.756, 5.009, 7.521], [2.765, 2.162, 6.776], [0.591, 5.13, 4.022], [9.228, 10.96, 4.461], [5.362, 5.655, 10.637], [12.881, 1.466, 8.647], [3.716, 0.441, 0.775], [6.87, 6.551, 2.858], [7.605, 0.462, 10.503], [12.209, 8.295, 4.282], [1.556, 1.531, 3.546], [12.632, 4.682, 10.34], [2.434, 7.882, 0.835], [9.646, 2.999, 8.334], [6.352, 10.801, 5.91], [6.727, 12.042, 2.163], [1.07, 0.167, 11.635], [7.944, 7.613, 6.123], [10.444, 8.066, 9.528], [12.481, 9.841, 0.897], [13.117, 11.676, 9.342], [2.789, 11.329, 9.873], [8.198, 2.839, 13.449], [10.14, 13.17, 7.295], [2.521, 7.488, 4.886], [4.958, 9.263, 3.017], [0.04, 13.588, 1.004], [8.55, 4.437, 5.539], [0.515, 9.266, 7.063], [1.313, 12.82, 6.303], [13.024, 6.191, 1.284], [1.86, 11.016, 2.768], [2.283, 3.347, 10.167], [11.51, 6.236, 6.833]], "Sb": [[0.057, 8.339, 2.249], [5.302, 8.806, 12.83], [12.604, 12.901, 12.835], [10.511, 6.37, 4.547], [7.638, 0.573, 1.109], [8.212, 6.858, 0.723], [10.426, 5.078, 11.368], [3.494, 6.955, 11.507], [11.55, 9.06, 11.542], [3.705, 12.005, 6.464], [12.56, 11.1, 6.986], [7.625, 6.849, 10.235], [6.973, 4.239, 3.636], [6.129, 12.705, 12.556], [11.489, 0.642, 2.274], [10.241, 9.334, 7.414], [7.159, 12.651, 4.556], [10.517, 0.761, 9.339], [6.291, 6.541, 7.579], [9.057, 2.023, 6.027], [1.121, 5.509, 13.651], [6.421, 1.137, 6.98], [3.777, 6.993, 2.701], [5.514, 12.921, 9.72], [1.329, 13.22, 9.265], [7.208, 2.887, 10.974], [12.215, 4.25, 3.378], [8.449, 10.888, 12.489], [6.688, 9.532, 10.411], [8.59, 11.495, 8.466], [5.271, 2.047, 1.93], [10.557, 3.445, 0.047], [3.135, 4.323, 8.041], [4.734, 8.909, 8.067]]}}, "run_times": ["melt and quench on a learned NEP in LAMMPS, and an anneal on PET-MAD-S 1.6, 6 runs (100 atoms): 1,107 to 1,873 s each on 4 vCPUs (AMD EPYC).", "r²SCAN+rVV10 relaxation in VASP, 6 runs (100 atoms): 739 to 1,896 s each on 16 vCPUs (AMD EPYC).", "r²SCAN response to a field in VASP, 4 runs (100 atoms): 1,490 to 3,519 s each on 16 vCPUs (AMD EPYC, Intel Xeon).", "r²SCAN+rVV10 force constants in VASP, 4 runs (100 atoms): 483 to 1,017 s each on 16 vCPUs (AMD EPYC).", "r²SCAN+rVV10 elastic constants in VASP, 6 runs (100 atoms): 685 to 1,994 s each on 16 vCPUs (AMD EPYC).", "HSE06 levels in VASP, 4 runs (100 atoms): 157 to 176 s each on 16 vCPUs (AMD EPYC).", "r²SCAN optical spectrum in VASP, 4 runs (100 atoms): 384 to 606 s each on 16 vCPUs (AMD EPYC)."]}